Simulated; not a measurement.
{"formula": "PbTeO3", "space_group": "P4_1", "property": "surface energy and band edges", "of": {"face": "(2 0 1)", "terminations": ["O (out of 3 O), with Te (out of PbTeO2) at 0.46 Å, Pb (out of PbTe) at 1.16 Å, half a plane of O at 1.41 Å, O at 1.51 Å, Pb (out of PbTe) at 1.82 Å, O at 1.99 Å, Te (out of PbTe) at 2.39 Å, 2 O (out of 3 O) at 2.63 Å, half a plane of O at 2.77 Å and PbTeO2 at 3.02 Å beneath it as cut", "half a plane of O, with O (out of 3 O) at 0.15 Å, Pb (out of PbTe) at 0.32 Å, Te (out of PbTe) at 0.97 Å, half a plane of O at 1.36 Å, O at 1.46 Å, Te (out of PbTe) at 1.59 Å, PbO2 (out of PbTeO2) at 2.34 Å, 2 O at 2.60 Å, 2 O (out of 3 O) at 2.74 Å and PbTe at 2.95 Å beneath it as cut"]}, "method": {"name": "r²SCAN on a slab", "program": "dft"}, "notes": ["The cut isn't flat, but goes round some atoms.", "The cut breaks 6.1 Pb–O (2.45 to 2.65 Å) bonds per nm², besides 3.8 Pb–O (2.69 to 2.73 Å) contacts, for the two new faces together.", "The slab's two sides differ, so its energy and stress are their means, and any pair of numbers is in the order of the terminations.", "The slab is bare and stoichiometric. A learned potential (PET-OMat) chose its cut.", "The values leave out spin–orbit coupling.", "The remaining notes are on the crystal's structure and ground state.", "The gap in r²SCAN is typically 20 to 30% too narrow, by our tests.", "With spin–orbit coupling a gap in r²SCAN is usually too narrow, so it needn't be nearer the real one than the gap without."], "caution": "Some of these results are doubtful; see the notes after them.", "values": {"mean_surface_energy_J_per_m2": null, "ionisation_energy_eV": null, "electron_affinity_eV": null}, "structure": {"cell": {"a": 5.363, "c": 11.998}, "sites": [["Pb", "4a", 0.2442, 0.2441, 0], ["Te", "4a", 0.2497, 0.2562, 0.4913], ["O", "4a", 0.018, 0.6143, 0.3387], ["O", "4a", 0.0634, 0.8801, 0.9521], ["O", "4a", 0.1215, 0.4773, 0.5976]], "relaxed_in": "r²SCAN", "starting_structure": "a calculated one from the Materials Project", "slab": {"atoms": 120, "thickness_A": 15.7, "surface_cell": {"a": 5.36, "b": 24.59, "gamma": 90.0}}}, "ground_state": {"method": "r²SCAN", "program": "dft", "energy_above_hull_meV_per_atom": 0, "magnetic_order": "none"}, "notes_on_the_results": {"notes": ["As cut, the slab has an electric field inside, from a polar cut or from charge that passes between its sides, and it wasn't relaxed. Another termination of this face needn't have one. Such a field tilts a slab's levels, and makes its energy depend on its thickness. So its figures are unreliable, and none is given as a value."], "on_the_method": {"known_error": "None applies, since it gives no value."}}, "run_times": {"this_property": ["The learned potential PET-OMat, first guess at the structure, which DFT may not use (20 atoms): 11 s on 4 vCPUs (AMD EPYC).", "The learned potential PET-OMat, screening and relaxations of candidate slabs, 6 runs: from 1.9 min (at most 128 atoms, 1 face) to 15 min (at most 128 atoms, 13 faces) on 16 vCPUs, summing to 33 min.", "r²SCAN relaxation in a fixed cell, 6 runs (6 k-points, cell with vacuum): from 26 s (40 atoms, 8 steps) to 3.4 min (100 atoms, 7 steps) on 16 vCPUs, summing to 9.2 min.", "r²SCAN single point, 20 runs: from 16 s (40 atoms, 8 k-points, cell with vacuum) to 8.7 min (100 atoms, 44 k-points, cell with vacuum) on 16 vCPUs, summing to 44 min.", "r²SCAN single point, 6 runs: from 21 s (20 atoms, 42 k-points) to 46 s (40 atoms, 6 k-points, cell with vacuum) on 4 vCPUs (AMD EPYC), summing to 2.8 min.", "r²SCAN single point (200 atoms, 30 k-points, cell with vacuum): 8.3 min on 32 vCPUs (AMD EPYC).", "r²SCAN single point with band energies, 3 runs (cell with vacuum): from 61 s (60 atoms, 8 k-points, bands at 18 k-points) to 2.6 min (100 atoms, 6 k-points, bands at 14 k-points) on 16 vCPUs, summing to 5.9 min.", "r²SCAN single point with band energies, 2 runs (20 atoms, bands at 1 k-point): 10 s (16 k-points) and 11 s (18 k-points) on 4 vCPUs (AMD EPYC).", "HSE06 single point with band energies (20 atoms, 16 k-points, bands at 3 k-points): 33 s on 16 vCPUs (AMD EPYC).", "HSE06 single point, 3 runs (cell with vacuum): from 83 s (40 atoms, 6 k-points) to 1.9 min (60 atoms, 4 k-points) on 16 vCPUs (AMD EPYC), summing to 5.0 min.", "Together these used 31 vCPU-hours.", "These runs were for 8 cuts of its faces together."]}}